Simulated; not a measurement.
{"formula": "Ti5WC5", "space_group": "C2/m", "property": "plasma frequency and Fermi velocity", "method": {"name": "r²SCAN", "program": "The DFT code and BoltzTraP2 26.3.1", "known_error": "In our tests on 28 metals, its plasma frequencies missed the measured ones by 13% in the median and were mostly too high, most of all in the magnets Fe and FeSn, at 1.7 and 2.6 times the measured."}, "notes": ["BoltzTraP2 interpolated the bands from 1171 irreducible k-points. The sums over the Fermi surface are at 300 K, without spin–orbit coupling. The plasma frequency is Drude's, unscreened. All electrons are taken to have one mean free path λ, which isn't calculated. Correlations that make electrons heavier are left out."], "values": {"plasma_frequency_eV": 3.72, "rms_fermi_velocity_1e5_m_per_s": 3.74, "resistivity_times_mean_free_path_1e-16_ohm_m2": 14.7, "lowest_plasma_frequency_eV": 3.36, "highest_plasma_frequency_eV": 3.95, "resistivity_times_mean_free_path_along_best_axis_1e-16_ohm_m2": 12.8, "resistivity_times_mean_free_path_along_worst_axis_1e-16_ohm_m2": 17.2}, "structure": {"cell": {"a": 9.675, "b": 4.313, "c": 6.113, "beta": 108.5}, "sites": [["Ti", "2a", 0, 0, 0], ["Ti", "4i", 0.3202, 0, 0.1687], ["Ti", "4i", 0.3293, 0, 0.6536], ["W", "2c", 0, 0, 0.5], ["C", "2d", 0, 0.5, 0.5], ["C", "4i", 0.1661, 0, 0.8353], ["C", "4i", 0.1672, 0, 0.3326]], "relaxed_in": "r²SCAN", "starting_structure": "a calculated one from the Alexandria database"}, "ground_state": {"method": "r²SCAN", "program": "dft", "energy_above_hull_meV_per_atom": 73, "magnetic_order": "none"}, "notes_on_the_results": {"notes": ["The plasma frequency is 3.95 eV at 4° from c, 3.81 along b and 3.36 at 4° from the normal to the bc plane, with a root mean square of 3.72. On their own k-mesh, these sums have 0.42 states per eV and atom at the Fermi level.", "The resistivity times λ is 12.8 × 10⁻¹⁶ Ω m² along c, 14.7 along b and 17.2 normal to the bc plane, with a harmonic mean of 14.7."]}, "run_times": {"this_property": ["r²SCAN single point with band energies, 5 runs (11 atoms, 420 k-points): from 8 s (bands at 168 k-points) to 17 s (bands at 1,171 k-points) on 16 vCPUs (AMD EPYC), summing to 68 s.", "BoltzTraP2, band interpolation and Boltzmann transport, 3 runs (11 atoms, 5 bands): from 3 s (168 irreducible k-points) to 7 s (1,171 irreducible k-points) on 4 vCPUs (Intel Xeon), summing to 15 s.", "Together these used 19 vCPU-minutes."]}}